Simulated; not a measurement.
{"formula": "Cs2TcBr5F", "space_group": "I4mm", "property": "effective masses", "method": {"name": "r²SCAN+rVV10 without spin–orbit coupling or phonons, as the bare bands' conductivity masses, averaged over each edge's carriers at 300 K", "program": "The DFT code and BoltzTraP2 26.3.1"}, "notes": ["A carrier's mass is the harmonic mean over directions.", "The distance to the next band is the least at one k-point, among the states within 0.1 eV of the edge.", "The masses are averaged over magnetic domains.", "The moments are held in their order, which a real crystal may have lost at 300 K. Another order, even of nearly the same energy, can halve or double a heavy mass.", "Values are capped at 50 mₑ. A heavier mass is only rough, and the interpolation's noise can make it far too light.", "The remaining notes are on the crystal's structure and ground state.", "Without a U, the gap in r²SCAN+rVV10 of a compound with moments on an open d shell can be several times too narrow.", "r²SCAN+rVV10 can choose the wrong magnetic order, or give one to a crystal that really has none."], "caution": "Some of these results are doubtful; see the notes after them.", "values": {"electron_mass_mₑ": 20, "electron_masses_by_direction_mₑ": {"in the ab plane": 15, "along c": "over 50"}, "electron_density_of_states_mass_mₑ": 12, "effective_density_of_conduction_states_at_300_K_per_cm3": 9.9e+20, "distance_to_the_next_conduction_band_of_its_spin_eV": 0.13, "hole_mass_mₑ": 4.2, "hole_masses_by_direction_mₑ": {"in the ab plane": 4.4, "along c": 3.9}, "hole_density_of_states_mass_mₑ": 5.0, "effective_density_of_valence_states_at_300_K_per_cm3": 2.8e+20, "distance_to_the_next_valence_band_of_its_spin_eV": 0.0}, "structure": {"cell": {"a": 7.429, "c": 10.566}, "sites": [["Cs", "4b", 0, 0.5, 0], ["Tc", "2a", 0, 0, 0.2491], ["Br", "2a", 0, 0, 0.0109], ["Br", "8c", 0.2403, 0.2403, 0.2513], ["F", "2a", 0, 0, 0.4322]], "relaxed_in": "r²SCAN+rVV10", "starting_structure": "a calculated one from the Alexandria database"}, "ground_state": {"method": "r²SCAN+rVV10", "program": "dft", "energy_above_hull_meV_per_atom": 35, "magnetic_order": "antiferromagnetic"}, "notes_on_the_results": {"notes": ["Electrons: 15.0 mₑ in the ab plane and 66 along c, with a harmonic mean of 20.2. Their density-of-states mass, with all bands and valleys, is 11.6 mₑ. At the edge's own wavevector, the next band of its spin lies 0.33 eV higher. Among the states within 0.1 eV of the edge, that vertical distance falls to about 0.13 eV.", "The magnetic cell is twice as large as the crystal's primitive cell. That folds the bands, so the next band can be the same one, brought from another wavevector."], "on_the_method": {"known_error": "We have no test on magnets or on bands as narrow as its electrons' and holes', whose masses depend strongly on the functional, and whose real carriers often hop as small polarons."}}, "run_times": {"this_property": ["r²SCAN+rVV10 single point with band energies, 6 runs (18 atoms, 64 k-points, spin-polarised): from 16 s (bands at 26 k-points) to 3.7 min (bands at 320 k-points) on 16 vCPUs, summing to 9.6 min.", "BoltzTraP2, band interpolation and Boltzmann transport (18 atoms, 20 bands, 410 irreducible k-points): 5 s on 4 vCPUs (Intel Xeon).", "Together these used 2.6 vCPU-hours."]}}